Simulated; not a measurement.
{"formula": "Sc2RhGa", "space_group": "P4/mmm", "property": "plasma frequency and Fermi velocity", "method": {"name": "r²SCAN", "program": "The DFT code and BoltzTraP2 26.3.1", "known_error": "In our tests on 28 metals, its plasma frequencies missed the measured ones by 13% in the median and were mostly too high, most of all in the magnets Fe and FeSn, at 1.7 and 2.6 times the measured."}, "notes": ["BoltzTraP2 interpolated the bands from 256 irreducible k-points. The sums over the Fermi surface are at 300 K, without spin–orbit coupling. The plasma frequency is Drude's, unscreened. All electrons are taken to have one mean free path λ, which isn't calculated. Correlations that make electrons heavier are left out."], "values": {"plasma_frequency_eV": 4.64, "rms_fermi_velocity_1e5_m_per_s": 5.27, "resistivity_times_mean_free_path_1e-16_ohm_m2": 12.8, "lowest_plasma_frequency_eV": 4.57, "highest_plasma_frequency_eV": 4.79, "resistivity_times_mean_free_path_along_best_axis_1e-16_ohm_m2": 12.7, "resistivity_times_mean_free_path_along_worst_axis_1e-16_ohm_m2": 12.9}, "structure": {"cell": {"a": 3.277, "c": 6.579}, "sites": [["Sc", "2g", 0, 0, 0.238], ["Rh", "1c", 0.5, 0.5, 0], ["Ga", "1d", 0.5, 0.5, 0.5]], "relaxed_in": "r²SCAN", "starting_structure": "a calculated one, made by putting other elements into a structure from the Materials Project or the Crystallography Open Database and relaxing it with the learned potential PET-OMat"}, "ground_state": {"method": "r²SCAN", "program": "dft", "energy_above_hull_meV_per_atom": 24, "magnetic_order": "none"}, "notes_on_the_results": {"notes": ["The plasma frequency is 4.57 eV in the ab plane and 4.79 along c, with a root mean square of 4.64. On their own k-mesh, these sums have 0.52 states per eV and atom at the Fermi level.", "The resistivity times λ is 12.7 × 10⁻¹⁶ Ω m² in the ab plane and 12.9 along c, with a harmonic mean of 12.8."]}, "run_times": {"this_property": ["r²SCAN single point with band energies, 3 runs (4 atoms, 576 k-points): from 8 s (bands at 108 k-points) to 10 s (bands at 320 k-points) on 4 vCPUs (AMD EPYC), summing to 28 s.", "BoltzTraP2, band interpolation and Boltzmann transport, 2 runs (4 atoms, 4 bands): 7 s (256 irreducible k-points) and 11 s (108 irreducible k-points) on 4 vCPUs (AMD EPYC).", "Together these used 3.1 vCPU-minutes."]}}